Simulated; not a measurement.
{"formula": "RhPt4", "space_group": "I4/m", "property": "surface energy and work function", "of": {"face": "(1 2 1)", "termination": "RhPt4, with RhPt4 at 2.26 Å beneath it as cut"}, "method": {"name": "r²SCAN on a slab", "program": "dft", "known_error": "In our r²SCAN tests on four faces of Fe and Ni, work functions were 0.25 to 1.0 eV too low, and Fe's mean surface energy matched measurement; other magnets' are untested."}, "notes": ["The slab was started in the crystal's magnetic order, and no other was tried at the face.", "The surface stress is rough: in our test on one face of a metal, it went from 0.8 to 1.9 N/m with the mesh and the thickness.", "The moments are sizes, for each element's outermost atoms, however deep those lie. Each is within a sphere whose radius is about 0.4 of its atom's shortest bond, so a change in that bond at the face changes the value by that alone.", "The cut breaks 27.1 Pt–Pt (2.76 to 2.79 Å) and 18.0 Rh–Pt (2.77 Å) bonds per nm², for the two new faces together.", "The slab is bare and stoichiometric. A learned potential (PET-OMat) chose its cut and starting positions, from which r²SCAN relaxed it. A reconstruction may have been missed, and no other thickness was tried.", "The values leave out spin–orbit coupling.", "The remaining notes are on the crystal's structure and ground state.", "The magnetic orders were compared without spin–orbit coupling, which is strong on Rh, and can change which is lowest.", "r²SCAN can give a metal moments that are too large, or that the real one lacks, and can choose the wrong order."], "values": {"surface_energy_J_per_m2": 1.76, "work_function_eV": 5.58, "tensile_surface_stress_averaged_over_directions_N_per_m": 4.5, "outer_atoms_move_out_from_slab_middle_A": {"Pt": 0.0, "Rh": -0.06}, "moment_within_spheres_of_topmost_atoms_μB": {"Pt": 0.31, "Rh": 1.03}, "their_moment_within_spheres_in_the_crystal_μB": {"Pt": 0.37, "Rh": 1.01}}, "structure": {"cell": {"a": 6.2, "c": 3.917}, "sites": [["Rh", "2a", 0, 0, 0], ["Pt", "8h", 0.2011, 0.3985, 0]], "relaxed_in": "r²SCAN", "starting_structure": "a calculated one from the Alexandria database", "slab": {"atoms": 25, "thickness_A": 11.3, "surface_cell": {"a": 4.8, "b": 7.33, "gamma": 70.9}}}, "ground_state": {"method": "r²SCAN", "program": "dft", "energy_above_hull_meV_per_atom": 0, "magnetic_order": "ferromagnetic"}, "run_times": {"this_property": ["The learned potential PET-OMat, first guess at the structure, which DFT may not use (5 atoms): 8 s on 4 vCPUs (Intel Xeon).", "The learned potential PET-OMat, screening and relaxations of candidate slabs, 3 runs (at most 96 atoms): from 26 s (1 face) to 1.7 min (15 faces) on 16 vCPUs, summing to 2.5 min.", "r²SCAN relaxation in a fixed cell, 6 runs (spin-polarised, cell with vacuum): from 75 s (15 atoms, 100 k-points, 5 steps) to 3.9 min (40 atoms, 32 k-points, 4 steps) on 16 vCPUs (Intel Xeon), summing to 15 min.", "r²SCAN single point, 10 runs (spin-polarised): from 36 s (5 atoms, 2,784 k-points) to 2.8 min (40 atoms, 72 k-points, cell with vacuum) on 16 vCPUs, summing to 17 min.", "Together these used 9.3 vCPU-hours.", "These runs were for 5 cuts of its faces together."]}}